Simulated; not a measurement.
{"formula": "FePt12Sn3", "space_group": "P4/mmm", "property": "orbital make-up of the electronic states", "method": {"name": "r²SCAN, with Löwdin's projections of the states", "program": "our DFT code", "known_error": "In our tests on 61 crystals, our DFT code and VASP agreed within 0.05 eV on a centre and 1 point on a share nine times in ten, but another choice of orbitals often changes a share by 10 to 60% of itself, and typically moves a centre by 0.1 eV, or by 0.3 for an early metal's d and 0.7 for a metal's p."}, "notes": ["Our DFT code projects the states on free atoms' orbitals, made orthogonal by Löwdin's method, and our own script averages over energy, so counts and shares are approximate.", "A shell's centre is the mean energy of the middle 80% of its filled states, over all its element's atoms, and its marks are the means around their 10% and 90% points. Its count includes its share of the bonds, so a formally empty shell has one too.", "Energies are from the Fermi level, and states are counted down to −12 eV, or −17 for Sn 5s and Sn 5p. A shell may have gaps between its marks, so its centre is a mean and needn't be a level. Weight in a distant band can pull a mark far out, and the centre too.", "Densities of states are of both spins, and are converged to about 5%, except beside narrow peaks and in dips. Those at the Fermi level are averaged over about 0.1 eV, so beside a steep edge they take in its tail.", "The rest of the states lies in shells that aren't named, such as most elements' outer s, or in no orbital, as between the atoms. Most metals' empty p shells aren't projected on, so their neighbours' counts and shares take in part of that weight.", "These states are calculated without spin–orbit coupling, which would split Pt 5d and Sn 5p.", "The remaining notes are on the crystal's structure and ground state.", "r²SCAN puts the magnetic metals Cr, Fe and Co too low in energy beside many of their compounds, so one that has been made can seem unstable, most of all where that element is among its competing phases.", "r²SCAN can give a metal moments that are too large, or that the real one lacks, and can choose the wrong order."], "caution": "The crystal's structure or ground state is in some doubt; see the notes after the results.", "structure": {"cell": {"a": 3.989, "c": 15.99}, "sites": [["Fe", "1a", 0, 0, 0], ["Pt", "1c", 0.5, 0.5, 0], ["Pt", "1d", 0.5, 0.5, 0.5], ["Pt", "2h", 0.5, 0.5, 0.2463], ["Pt", "4i", 0, 0.5, 0.1172], ["Pt", "4i", 0, 0.5, 0.3728], ["Sn", "1b", 0, 0, 0.5], ["Sn", "2g", 0, 0, 0.2437]], "relaxed_in": "r²SCAN", "starting_structure": "a calculated one from the Alexandria database"}, "values": {"filled_shells": {"Fe 3d": {"electrons_per_atom": 6.3, "centre_eV": -4.51, "lower_mark_eV": -6.3, "upper_mark_eV": -1.7}, "Pt 5d": {"electrons_per_atom": 9.0, "centre_eV": -3.51, "lower_mark_eV": -6.0, "upper_mark_eV": -1.2}, "Sn 5s": {"electrons_per_atom": 1.4, "centre_eV": -8.26, "lower_mark_eV": -10.8, "upper_mark_eV": -1.2}, "Sn 5p": {"electrons_per_atom": 2.5, "centre_eV": -5.43, "lower_mark_eV": -7.9, "upper_mark_eV": -2.2}}, "states_at_the_fermi_level_per_eV_per_atom": 0.37, "mean_states_per_eV_per_atom_in_ranges_from_the_fermi_level": {"−1.5 to 0 eV": 0.74, "−0.3 to 0 eV": 0.47, "0 to 0.3 eV": 0.35, "0 to 1.5 eV": 0.52}, "shares_at_the_fermi_level_percent": {"Pt 5d": 90, "Sn 5p": 3, "Fe 3d": 2, "Sn 5s": 1, "the rest": 4}, "states_at_the_fermi_level_per_eV_per_atom_of_its_element": {"Fe 3d": 0.12, "Pt 5d": 0.45, "Sn 5s": 0.012, "Sn 5p": 0.06}}, "ground_state": {"method": "r²SCAN", "program": "our DFT code", "energy_above_hull_meV_per_atom": 6, "magnetic_order": "antiferromagnetic", "kind_of_order_is_decided_in_this_method": false}, "notes_on_the_results": {"notes": ["Within 1.5 eV of the Fermi level the density of states, per eV and atom and averaged over about 0.1 eV, is highest (1.20) at −1.45 eV. Within 1.5 eV of the Fermi level it is lowest (0.34) at +0.25 eV.", "The remaining notes are on the crystal's structure and ground state.", "The magnetic order is undecided, since the lowest states are too close to rank with confidence.", "A non-collinear magnetic order, of which none was calculated, is likely to be lower."]}, "run_times": {"this_property": ["Our DFT code, r²SCAN single point with density of states (32 atoms, 225 k-points, 1,377-point k-mesh for the density of states, spin-polarised): 18 min on 16 vCPUs (Intel Xeon)."]}}